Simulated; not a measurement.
{"formula": "BaTiNiAs2", "space_group": "I-4m2", "property": "effective masses", "method": {"name": "r²SCAN without spin–orbit coupling or phonons, as the bare bands' conductivity masses, averaged over each edge's carriers at 300 K", "program": "The DFT code and BoltzTraP2 26.3.1", "known_error": "Our tests don't cover masses that fail their checks, or that are from a gap under 0.1 eV."}, "notes": ["Carrier masses, by BoltzTraP2 on the DFT code's bands in r²SCAN without spin–orbit coupling, whose gap is 0.09 eV. They are averaged over the carriers in all of a band edge's valleys at 300 K, with one relaxation time. Below, k is in the reciprocal axes of the conventional cell. The figures in these notes are only a guide, and aren't given as values."], "caution": "Some of these results are doubtful; see the notes after them.", "values": {"electron_mass_mₑ": null, "hole_mass_mₑ": null}, "structure": {"cell": {"a": 4.02, "c": 13.472}, "sites": [["Ba", "2a", 0, 0, 0], ["Ti", "2c", 0, 0.5, 0.25], ["Ni", "2d", 0, 0.5, 0.75], ["As", "4e", 0, 0, 0.3561]], "relaxed_in": "r²SCAN", "starting_structure": "a calculated one from the Alexandria database"}, "ground_state": {"method": "r²SCAN", "program": "dft", "energy_above_hull_meV_per_atom": 0, "magnetic_order": "none"}, "notes_on_the_results": {"notes": ["Electrons, whose edge lies at a point near k = (0, 0, 0.36): 1.00 mₑ in the ab plane and 0.99 along c, with a harmonic mean of 1.00. Their density-of-states mass, with all bands and valleys, is 4.29 mₑ. At the edge's own wavevector, the next band lies 0.71 eV higher. Among the states within 0.1 eV of the edge, that vertical distance falls to about 0.19 eV.", "Holes, whose edge lies at Γ: 1.20 mₑ in the ab plane and 0.80 along c, with a harmonic mean of 1.03. Their density-of-states mass, with all bands and valleys, is 1.54 mₑ. At the edge's own wavevector, the next band lies 0.11 eV lower. Among the states within 0.1 eV of the edge, that vertical distance falls to zero.", "With a gap under 0.1 eV the masses are unsure, since a slight error in the levels could close it, or change a light mass greatly.", "The remaining notes are on the crystal's structure and ground state.", "In r²SCAN, a gap as narrow as this crystal's is often half the real one, or less."]}, "run_times": {"this_property": ["r²SCAN single point with band energies, 7 runs (5 atoms, 400 k-points): from 8 s (bands at 1 k-point) to 27 s (bands at 247 k-points) on 4 vCPUs (AMD EPYC), summing to 2.2 min.", "BoltzTraP2, band interpolation and Boltzmann transport (5 atoms, 5 bands, 693 irreducible k-points): 33 s on 4 vCPUs (AMD EPYC).", "Together these used 11 vCPU-minutes."]}}